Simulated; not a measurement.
{"formula": "Mg2ZrNi9", "space_group": "R-3m", "property": "magnetic ground state among collinear orders", "method": {"name": "r²SCAN", "program": "dft", "known_error": "On metals of V to Ni other than oxides and halides in our tests, it told rightly whether a magnet has a net moment or is an antiferromagnet in 82 of 96, made strong magnets' net moments 14% too large on average, and gave moments to 13 of 22 that have no magnetic order. Its competing phases and elements may have used any of our builds. Put on one zero, their energies agreed within 0.13 meV per atom in nine of ten, but about one magnetic run in fifty ended in another state."}, "notes": ["The moments are spins alone, and a site's is that within a sphere whose radius is about 0.4 of its atom's shortest bond.", "A label such as Ni1 counts that element's sites, in the structure's order.", "Moments that are too large can reverse the polarisation's sign, as they do in iron.", "In our tests r²SCAN made most magnetic metals' net moments too large, a few by over half. A weak moment can be several times too large, and even a large one may not be real."], "caution": "Some of these results are doubtful; see the notes after them.", "structure": {"cell": {"a": 4.735, "c": 23.37}, "sites": [["Mg", "6c", 0, 0, 0.1431], ["Zr", "3a", 0, 0, 0], ["Ni", "3b", 0, 0, 0.5], ["Ni", "6c", 0, 0, 0.334], ["Ni", "18h", 0.1655, 0.8345, 0.2498]], "relaxed_in": "r²SCAN", "starting_structure": "a calculated one from the Alexandria database"}, "values": {"magnetic_order": "ferromagnetic", "kind_of_order_is_decided_in_this_method": true, "net_moment_μB_per_formula_unit": 2.63, "magnetisation_T": 0.2, "site_moments_μB": {"Zr": -0.09, "Ni1": 0.27, "Ni2": 0.31, "Ni3": 0.38}, "spin_polarisation_at_fermi_level_percent": -50, "list_of_orders": [{"order": "parallel spins", "energy_meV_per_magnetic_atom": 0}, {"order": "no moments", "energy_meV_per_magnetic_atom": 12.2}]}, "ground_state": {"method": "r²SCAN", "program": "dft", "energy_above_hull_meV_per_atom": 10}, "notes_on_the_results": {"notes": ["By their coarse meshes of k-points, the list's energies can be several meV off.", "The polarisation is averaged over about 0.1 eV, and is negative since it favours the minority spin.", "DFT often gives a metal weak moments that the real one lacks, so this one's may not be real.", "This is the lowest state found from seven collinear starts. The list's distances and energies, per Ni, are from rougher runs with fewer k-points, on the structure relaxed from parallel spins. With the two compared states relaxed and with the full k-points, the best other state lies 11.3 meV per Ni higher."]}}